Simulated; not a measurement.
{"formula": "LiAcVN3", "space_group": "Cmcm", "property": "Bader charges", "method": {"name": "r²SCAN, with Bader's analysis of the density", "program": "our DFT code", "known_error": "In our tests on over 100 crystals, our DFT code's and VASP's mean charges of an element differed by 0.01 e in the median, and by about 0.3 e at most, in perchlorates, where our DFT code's match a calculation with all the electrons."}, "notes": ["Sites are numbered by element in the order of the structure's list, and are given only where an element's atoms differ by 0.05 e or more.", "A Bader charge is not an oxidation state: in a salt it's usually smaller, and in an alloy it also counts how the atoms share the space.", "Our own script averages the atoms' charges, and gives any maximum of the density on a bond between two like atoms of a non-metal or metalloid to those atoms.", "The values leave out spin–orbit coupling."], "structure": {"cell": {"a": 5.557, "b": 9.903, "c": 5.367}, "sites": [["Li", "4c", 0, 0.0678, 0.25], ["Ac", "4c", 0, 0.778, 0.25], ["V", "4c", 0, 0.4495, 0.25], ["N", "4c", 0, 0.2699, 0.25], ["N", "8e", 0.2669, 0, 0]], "relaxed_in": "r²SCAN", "starting_structure": "a calculated one from the Alexandria database"}, "values": {"mean_charges_e": {"Li": 0.87, "Ac": 2.05, "V": 1.93, "N": -1.61}, "charges_of_unlike_sites_e": {"N1": -1.66, "N2": -1.59}, "mean_basin_volumes_Å3": {"Li": 2.8, "Ac": 21.6, "V": 7.0, "N": 14.2}}, "ground_state": {"method": "r²SCAN", "program": "our DFT code", "energy_above_hull_meV_per_atom": 28, "magnetic_order": "none"}, "notes_on_the_results": {"notes": ["The remaining notes are on the crystal's structure and ground state.", "At its size, the gap in r²SCAN is typically 20 to 40% too narrow, by our tests, and can be under half the real one."]}, "run_times": {"this_property": ["Our DFT code, r²SCAN single point with Bader charges (12 atoms, 256 k-points): 35 s on 4 vCPUs (Intel Xeon)."]}}